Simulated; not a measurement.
{"formula": "NiFeV4O12", "space_group": "C2", "property": "refractive index and optical absorption", "method": {"name": "r²SCAN+U by independent particles, moved to HSE06's gap, without excitons, local fields, phonons or spin–orbit coupling", "program": "dft", "known_error": "We have no test on magnets, and in our tests on 54 other crystals with direct gaps over 1.2 eV, it missed the refractive index measured below the gap by 3% on average."}, "notes": ["In a magnet one shift for all transitions is crude, and those within an ion's own shell, which colour many such crystals, are missing.", "The onsets share the error of HSE06's gap. In our tests on 44 magnetic insulators of 3d metals, HSE06 missed the measured gap, mostly an edge of absorption, by 0.7 eV on average, and was usually too wide.", "Coordinates of k are in the reciprocal axes of the conventional cell.", "The remaining notes are on the crystal's structure and ground state.", "In our tests on oxides, the gap in r²SCAN with a U missed measured ones by 0.5 eV on average, and was about as often too wide as too narrow.", "r²SCAN+U can choose the wrong magnetic order, or give one to a crystal that really has none."], "caution": "The crystal's structure or ground state is in some doubt; see the notes after the results.", "structure": {"cell": {"a": 9.927, "b": 8.966, "c": 5.78, "beta": 110.76}, "sites": [["Ni", "2a", 0, -0.0004, 0], ["Fe", "2b", 0, 0.1682, 0.5], ["V", "4c", 0.2022, 0.6761, 0.9904], ["V", "4c", 0.2038, 0.4942, 0.4945], ["O", "4c", 0.1143, 0.0039, 0.3844], ["O", "4c", 0.1168, 0.1648, 0.9008], ["O", "4c", 0.1368, 0.5935, 0.6939], ["O", "4c", 0.141, 0.5755, 0.1974], ["O", "4c", 0.1458, 0.8497, 0.9731], ["O", "4c", 0.1467, 0.3208, 0.4738]], "relaxed_in": "r²SCAN+U (U = 2.4 eV on Ni, 2.5 eV on Fe and 1 eV on V)", "starting_structure": "a calculated one from the Materials Project"}, "values": {"refractive_index_at_long_wavelengths": 2.21, "electronic_permittivity": 4.9, "refractive_index_at_589_nm": 2.22, "refractive_index_at_589_nm_by_polarisation": {"at 13° from c": 2.15, "along b": 2.2, "at 33° from a": 2.32}, "birefringence_at_long_wavelengths": 0.161, "birefringence_at_589_nm": 0.168, "abbe_number": null, "onset_of_direct_absorption_at_1_per_μm_eV": 1.82, "onset_above_band_gap_eV": 0.05, "onset_of_direct_absorption_at_10_per_μm_eV": 3.4, "direct_absorption_at_589_nm_per_μm": 2.4, "efficiency_of_an_ideal_solar_cell_0.5_μm_thick_by_direct_absorption_percent": 21.5}, "ground_state": {"method": "r²SCAN+U", "program": "dft", "energy_above_hull_meV_per_atom": 15, "magnetic_order": "ferromagnetic", "kind_of_order_is_decided_in_this_method": false}, "notes_on_the_results": {"notes": ["Every transition is moved up by 0.55 eV, which makes the least direct gap 1.82 eV, as in HSE06. The band gap in HSE06 is 1.77 eV, and without a phonon or the flip of a spin nothing is absorbed between the two.", "The transition across r²SCAN+U's least direct gap, at the zone-boundary point k = (1, 0, −0.5), is weak: its Kane energy 2|p|²/m is 0.05 eV, as a mean over polarisations. The first transition at that point whose mean Kane energy is 1 eV or more lies 2.81 eV higher.", "The polarisations' onsets lie close together: their spread, from where one reaches 1 per μm to where all do, is 0.06 eV.", "Up to 9 eV, the mean ε₂, smoothed, has 5 peaks, of which the lowest in energy and the most prominent are 0.95 at 2.0 eV, 1.9 at 3.5 eV, 5.8 at 4.8 eV and 4.9 at 8.1 eV.", "Light of 589 nm lies above the direct gap, so the index there is the real part of a complex one, which we haven't tested and which can change fast with the wavelength. The mean index doesn't rise from 656 nm to 486, where it is 2.51 and 2.36, so it has no Abbe number.", "Sunlight (AM1.5G) offers 20.4 mA/cm² above the band gap of 1.77 eV, of which a film 500 nm thick on a mirror, with no reflection at its front, absorbs 15.9. With only the radiative loss of a perfect absorber with that gap, a film's efficiency would be 21.5%.", "The remaining notes are on the crystal's structure and ground state.", "The magnetic order is undecided, since the lowest states are too close to rank with confidence.", "The gap depends on the order: in r²SCAN+U and on the same k-points, another state, with opposed spins and no net moment, has a gap that is 0.06 eV wider."]}, "run_times": {"this_property": ["HSE06 single point with band energies (18 atoms, 36 k-points, bands at 5 k-points, spin-polarised): 2.1 min on 16 vCPUs (AMD EPYC).", "r²SCAN+U single point with independent-particle optics, 2 runs (18 atoms, 224 k-points, spin-polarised): 2.7 min (1 k-point for the optics, 54 empty bands) and 16 min (83 empty bands) on 16 vCPUs (AMD EPYC).", "Together these used 5.6 vCPU-hours."]}}